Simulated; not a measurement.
{"formula": "Cs5HBr4", "space_group": "I4/mmm", "property": "relaxed structure and formation energy", "method": {"name": "r²SCAN+rVV10", "program": "dft"}, "notes": ["A learned potential took the relaxation's first steps, and DFT finished it. No distortion of lower symmetry was looked for, except any that an order of spins or orbitals brings, so the crystal may be unstable against one.", "The hull is built from a list of measured and predicted phases of these elements, in the same method. Most of those were relaxed by a learned potential and then loosely by DFT, which in a few left the potential's cell as it was.", "A label such as Cs1 counts that element's sites, in the structure's order.", "The formation energy is relative to bcc Cs, H₂ molecules and solid Br₂.", "Our list of phases has no other structure of this formula, so none was compared.", "The gap in r²SCAN+rVV10 is typically 20 to 30% too narrow, by our tests."], "structure": {"cell": {"a": 5.053, "c": 35.345}, "sites": [["Cs", "2a", 0, 0, 0], ["Cs", "4e", 0, 0, 0.2003], ["Cs", "4e", 0, 0, 0.4065], ["H", "2b", 0, 0, 0.5], ["Br", "4e", 0, 0, 0.0992], ["Br", "4e", 0, 0, 0.303]], "relaxed_in": "r²SCAN+rVV10", "before_relaxation": {"source": "a calculated one from the Alexandria database", "space_group": "I4/mmm", "cell": {"a": 5.157, "c": 36.113}, "sites": [["Cs", "2a", 0, 0, 0], ["Cs", "4e", 0, 0, 0.1996], ["Cs", "4e", 0, 0, 0.4066], ["H", "2b", 0, 0, 0.5], ["Br", "4e", 0, 0, 0.098], ["Br", "4e", 0, 0, 0.3023]]}}, "values": {"formation_energy_eV_per_atom": -1.651, "energy_above_hull_meV_per_atom": 57, "cohesive_energy_eV_per_atom": 2.87, "band_gap_eV": 3.21, "gap_is_direct": false, "least_direct_gap_eV": 3.32, "density_g_per_cm3": 3.63, "volume_Å3_per_atom": 45.12, "magnetic_order": "none", "dimensions_of_bonding": 3, "is_polar": false, "nearest_neighbours_Å": {"Cs–H": 3.3, "Cs–Br": 3.51}, "neighbours": {"Cs1": "2 Br at 3.51 Å (Br–Cs–Br 180°) and 4 H at 3.57 Å [CsBr₂H₄ octahedron]", "Cs2": "6 Br (5 at 3.57 and 1 at 3.63 Å) [CsBr₆ octahedron]", "Cs3": "1 H at 3.30 Å and 5 Br (4 at 3.58 and 1 at 3.66 Å) [CsHBr₅ octahedron, uneven bonds, angles 87 to 93°]", "H": "6 Cs (2 at 3.30 and 4 at 3.57 Å)", "Br1": "6 Cs (1 at 3.51, 1 at 3.57 and 4 at 3.58 Å)", "Br2": "6 Cs (4 at 3.57, 1 at 3.63 and 1 at 3.66 Å)"}, "lowest_mixture_of_other_formulas": [{"formula": "CsBr", "space_group": "Pm-3m", "share_of_atoms": 0.8, "formation_energy_eV_per_atom": -2.06, "structure_is_from": "the Materials Project"}, {"formula": "CsH", "space_group": "Pm-3m", "share_of_atoms": 0.2, "formation_energy_eV_per_atom": -0.3, "structure_is_from": "the Materials Project"}], "energy_above_that_mixture_meV_per_atom": 57}, "notes_on_the_results": {"notes": ["The CsH in the mixture lies 7 meV per atom below a measured form, which is in space group Fm-3m (COD 9008622).", "The relaxed crystal is itself among the listed phases, one from Alexandria.", "No moments survive from a start with parallel spins.", "The band gap is indirect, from the zone-boundary point k = (0.5, 0, 0.5) to the zone-boundary point k = (0, 0, 1). The least direct gap lies at the zone-boundary point k = (0.5, 0, 0.5). Here k is in the reciprocal axes of the conventional cell."], "on_the_method": {"known_error": "On compounds with a large volume per atom in our tests, it missed measured formation enthalpies by 0.06 eV per atom and volumes by 1.7% on average. Its competing phases and elements may have used any of our builds. Put on one zero, their energies agreed within 0.13 meV per atom in nine of ten, but about one magnetic run in fifty ended in another state."}}, "run_times": {"relaxation_and_ground_state": ["The learned potential PET-MAD, first guess at the structure, which DFT may not use (10 atoms): 11 s on 4 vCPUs (AMD EPYC).", "r²SCAN+rVV10 single point (10 atoms, 25 k-points, spin-polarised): 8 s on 4 vCPUs (AMD EPYC).", "r²SCAN+rVV10 relaxation (10 atoms, 25 k-points, 5 steps): 9 s on 4 vCPUs (AMD EPYC).", "r²SCAN+rVV10 relaxation (10 atoms, 128 k-points, 2 steps): 7 s on 16 vCPUs (Intel Xeon).", "r²SCAN+rVV10 single point with band energies, 2 runs (10 atoms, 25 k-points): 8 s (bands at 29 k-points) and 16 s (bands at 16 k-points) on 4 vCPUs.", "Together these used 5.3 vCPU-minutes."]}}